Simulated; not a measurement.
{"formula": "SrGa12O19", "space_group": "P6_3/mmc", "property": "band gap under pressure", "method": {"name": "r²SCAN, from cells of slightly less and more volume with the shape and atoms relaxed, at 0 K", "program": "dft", "known_error": "In our tests of r²SCAN on nine mostly stiff crystals without moments, the gap's dE/d ln V was on average 1.0 eV from the measured one and its dE/dP 7 meV per GPa, though a soft crystal's error per GPa can be many times that."}, "notes": ["The remaining notes are on the crystal's structure and ground state.", "The gap in r²SCAN is typically 20 to 30% too narrow, by our tests."], "values": {"gap_slope_with_pressure_meV_per_GPa": 30.0, "gap_slope_with_log_volume_eV": -5.87, "least_direct_gap_slope_with_log_volume_eV": -5.87, "hydrostatic_bulk_modulus_GPa": 196}, "structure": {"cell": {"a": 5.799, "c": 22.778}, "sites": [["Sr", "2c", "1/3", "2/3", 0.25], ["Ga", "2a", 0, 0, 0], ["Ga", "2b", 0, 0, 0.25], ["Ga", "4f", "1/3", "2/3", 0.5273], ["Ga", "4f", "1/3", "2/3", 0.69], ["Ga", "12k", 0.1681, 0.3362, 0.1095], ["O", "4e", 0, 0, 0.1501], ["O", "4f", "1/3", "2/3", 0.0553], ["O", "6h", 0.8177, 0.6354, 0.25], ["O", "12k", 0.1554, 0.3108, 0.5526], ["O", "12k", 0.4955, 0.991, 0.1502]], "relaxed_in": "r²SCAN", "starting_structure": "a calculated one from the Materials Cloud three-dimensional crystals database, as copied in the data set Massive Atomic Diversity"}, "ground_state": {"method": "r²SCAN", "program": "dft", "energy_above_hull_meV_per_atom": 0, "band_gap_eV": 2.9, "magnetic_order": "none"}, "notes_on_the_results": {"notes": ["With 2% less and more volume (steps of 0.02 in ln V), and the shape and atoms relaxed, the pressure changes by +4.11 and −3.73 GPa, which is a bulk modulus of 196 GPa. Each 1% of volume changes a by 0.28% and c by 0.44%.", "The r²SCAN gap changes by +117 meV when squeezed and by −118 meV when stretched, so dE/d ln V is −5.87 eV and dE/dP is 30.0 meV per GPa.", "The gap stays direct, so the least direct gap has nearly the same slope."]}, "run_times": {"this_property": ["r²SCAN relaxation in a fixed cell, 5 runs (64 atoms, 98 k-points): from 26 s (1 step) to 71 s (5 steps) on 16 vCPUs (AMD EPYC), summing to 4.0 min.", "r²SCAN single point with band energies, 3 runs (64 atoms, 16 k-points, bands at 20 k-points): 23 s each on 16 vCPUs (AMD EPYC), summing to 69 s.", "Together these used 83 vCPU-minutes."]}}